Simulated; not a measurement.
{"formula": "FeAuSb4", "space_group": "P2/m", "property": "magnetic ground state among collinear orders", "method": {"name": "r²SCAN", "program": "dft", "known_error": "On metals of V to Ni other than oxides and halides in our tests, it told rightly whether a magnet has a net moment or is an antiferromagnet in 82 of 96, made strong magnets' net moments 14% too large on average, and gave moments to 13 of 22 that have no magnetic order. Its competing phases and elements may have used any of our builds. Put on one zero, their energies agreed within 0.13 meV per atom in nine of ten, but about one magnetic run in fifty ended in another state."}, "notes": ["The moments are spins alone, and a site's is that within a sphere whose radius is about 0.4 of its atom's shortest bond.", "A label such as Sb2 counts that element's sites, in the structure's order.", "The values with spin–orbit coupling rest on a further run, with no atom moved and the spins started along c. All the others leave it out.", "r²SCAN puts the magnetic metals Cr, Fe and Co too low in energy beside many of their compounds, so one that has been made can seem unstable, most of all where that element is among its competing phases.", "Plain r²SCAN's moments in the antiferromagnetic metals that we tested were about right where the measured ones are large, but 1 to 2 μB too high where those are about 2 μB or less. Plain r²SCAN also gives moments, small or large, to many metals that have no magnetic order."], "caution": "Some of these results are doubtful; see the notes after them.", "values": {"magnetic_order": "antiferromagnetic", "kind_of_order_is_decided_in_this_method": true, "net_moment_μB_per_formula_unit": 0.0, "site_moments_μB": {"Fe": [1.92, -1.92], "Sb2": [0.04, -0.04]}, "with_spin_orbit": {"sizes_of_spin_moments_μB": {"Fe": 1.9}}, "without_it_on_the_same_k_points": {"sizes_of_spin_moments_μB": {"Fe": 1.91}}, "list_of_orders": [{"order": "the ground state's order (spins opposed in none of the Fe–Fe pairs at 3.98 Å, all at 5.43 Å and all at 6.60 Å)", "energy_meV_per_magnetic_atom": -8.7}, {"order": "spins opposed in none of the Fe–Fe pairs at 3.98 Å, none at 5.43 Å and all at 6.60 Å", "energy_meV_per_magnetic_atom": -5.7}, {"order": "spins opposed in all of the Fe–Fe pairs at 3.98 Å, none at 5.43 Å and all at 6.60 Å", "energy_meV_per_magnetic_atom": -2.1}, {"order": "spins opposed in none of the Fe–Fe pairs at 3.98 Å, half at 5.43 Å and all at 6.60 Å", "energy_meV_per_magnetic_atom": -1.9}, {"order": "parallel spins", "energy_meV_per_magnetic_atom": 0}]}, "structure": {"cell": {"a": 5.425, "b": 3.988, "c": 6.591, "beta": 90.63}, "sites": [["Fe", "1a", 0, 0, 0], ["Au", "1h", 0.5, 0.5, 0.5], ["Sb", "2m", 0.1905, 0, 0.3512], ["Sb", "2n", 0.2759, 0.5, 0.877]], "relaxed_in": "r²SCAN", "starting_structure": "a guess, made by putting other elements into another crystal's structure, and relaxing or resizing it with learned potentials"}, "ground_state": {"method": "r²SCAN", "program": "dft", "energy_above_hull_meV_per_atom": 35}, "notes_on_the_results": {"notes": ["By their coarse meshes of k-points, the list's energies can be several meV off.", "Spins are parallel out to 3.99 Å, and opposed in all of the Fe–Fe pairs at 5.42 Å and in all at 6.59 Å. The spins form alternating (1 0 −1) layers, 4.2 Å apart.", "This is the lowest state found from 14 collinear starts. The list's distances and energies, per Fe, are from rougher runs with fewer k-points, on the structure relaxed from parallel spins. With the two compared states relaxed and with the full k-points, this state lies 10.6 meV per Fe below parallel spins. The list leaves out further states, from +9.9 up."]}}